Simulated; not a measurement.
{"formula": "Ca2ZnSi2O7", "space_group": "P-42_1m", "property": "the electronic and static permittivities, Born charges and optical vibrations at Γ", "method": {"name": "the dielectric response, starting from the crystal as relaxed in PBE", "program": "our DFT code", "run_in": "PBE", "as_run": ["Our DFT code calculated the response to a field and the vibrations at Γ by perturbation theory in PBE, for the relaxed crystal."], "by_quantity": ["birefringence: PBE, of the electrons alone, at long wavelengths; in size", "refractive index: PBE, of the electrons alone, at long wavelengths"], "in_general": "Perturbation theory gives the electronic permittivity and, except in most magnets, the Born charges. Where it can't take the ground state's functional, another stands in. Harmonic vibrations give the ions' part. Against measurements, r²SCAN's electronic permittivity was typically 5% off (HSE06's 2%), at worst 31% high or 66% low, and the top frequency 3%. Across 120 crystals, r²SCAN's static permittivity was typically 4% off below 20, and 21% above. Our DFT code gives the electrons' response and force constants. A repeat uses VASP. Our own scripts take slopes where runs give only forces or Berry phases, impose symmetry and sum rules, find the modes, and apply Gonze and Lee's formulas."}, "notes": ["Our DFT code calculated the response to a field and the vibrations at Γ by perturbation theory in PBE, for the relaxed crystal."], "structure": {"cell": {"a": 7.895, "c": 5.056}, "sites": [["Ca", "4e", 0.17, 0.67, 0.4985], ["Zn", "2a", 0, 0, 0], ["Si", "4e", 0.3591, 0.8591, 0.0661], ["O", "2c", 0, 0.5, 0.8155], ["O", "4e", 0.3575, 0.8575, 0.7476], ["O", "8f", 0.0826, 0.1855, 0.7791]], "relaxed_in": "PBE", "starting_structure": "a measured one from the Crystallography Open Database"}, "values": {"electronic_permittivity": 3.04, "static_permittivity": 13.1, "refractive_index": 1.744, "birefringence": 0.011, "lowest_optical_vibration_at_Γ_in_cm⁻¹": 24, "highest_vibration_at_Γ_without_the_longitudinal_shift_in_cm⁻¹": 976, "highest_vibration_at_Γ_with_the_longitudinal_shift_in_cm⁻¹": 1046}, "notes_on_the_results": {"notes": ["Electronic permittivity ε∞, with the ions held: 3.05 in the plane of a and b and 3.02 along c, with a mean of 3.04. Well below the gap and above the vibrations, the mean gives a refractive index of 1.744, and the birefringence is 0.011, with the lower index for a field along c.", "Born charges in e, as means over directions: Ca +2.47 (principal values +2.20, +2.42 and +2.78), Zn +2.03 (principal values +1.64, +2.23 and +2.23), Si +2.84, O1 −1.94 (principal values −2.94, −1.53 and −1.36), O2 −1.75 (principal values −2.22, −1.60 and −1.42), O3 −1.81 (principal values −2.24, −1.69 and −1.49).", "Static permittivity, with the ions free and the cell held: 15.5 in the plane of a and b and 8.25 along c, with a mean of 13.1. Of the 10.0 that the ions add to the mean, 5.20 comes from the vibration at 109 cm⁻¹ (kinetic energy 44% Ca, 37% O and 13% Zn). The lowest vibration that adds 0.1 or more is at 57 cm⁻¹ (51% O, 28% Ca and 14% Zn), and adds 0.49. The polar vibrations' mean frequency, weighted by what each adds and taken over inverse squares, is 121 cm⁻¹.", "Optical vibrations at Γ, without the longitudinal shift, run from 24 to 976 cm⁻¹, and number 69. The lowest one's kinetic energy is 50% Ca and 47% O, and the highest one's 66% O and 34% Si. With the field that a long polar wave brings, the highest frequency in any direction is 1046 cm⁻¹, and that vibration's kinetic energy is 52% O and 48% Si."]}, "run_times": {"this_calculation": ["Our DFT code, PBE DFPT Γ-point phonons, permittivity and Born charges with their ground state (24 atoms, 45 k-points, 96-point k-mesh for the field's response in a reduced basis): 4.3 min on 16 vCPUs (Intel Xeon)."]}}